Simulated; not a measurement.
{"formula": "BaFe2I8", "space_group": "C2/m", "property": "relaxed structure and formation energy", "method": {"name": "r²SCAN+U+rVV10 (U = 2.5 eV on Fe)", "program": "our DFT code", "known_error": "On oxides and halides with a U in our tests, it missed measured formation enthalpies by 0.03 eV per atom and volumes by 2% on average. Its competing phases and elements may have used any of our builds. Put on one zero, their energies agreed within 0.13 meV per atom in nine of ten, but about one magnetic run in fifty ended in another state."}, "notes": ["A learned potential took the relaxation's first steps, and DFT finished it. No distortion of lower symmetry was looked for, except any that an order of spins or orbitals brings, so the crystal may be unstable against one.", "The values with spin–orbit coupling rest on a further run, with no atom moved and the spins started along c. All the others leave it out. In our tests on six compounds, our DFT code and VASP differed by 0.01 eV per atom on average in the coupling's effect on the formation energy.", "The hull is built from a list of measured and predicted phases of these elements, in the same method. Most of those were relaxed by a learned potential and then loosely by DFT, which in a few left the potential's cell as it was.", "The energies of the metals with a U, and of O₂, F₂ and Cl₂, each have a shift that is fitted to measured formation enthalpies.", "A label such as I1 counts that element's sites, in the structure's order.", "The formation energy is relative to bcc Ba, Fe's fitted energy and solid I₂.", "Its gap is called direct or indirect in the zone of the magnetic cell, which is twice as large as the crystal's primitive cell and folds its bands.", "In our tests on five chlorides and bromides, the gap in r²SCAN with a U was up to 1.5 eV too narrow.", "With spin–orbit coupling a gap in r²SCAN+U+rVV10 is usually too narrow, so it needn't be nearer the real one than the gap without.", "r²SCAN+U+rVV10 can choose the wrong magnetic order, or give one to a crystal that really has none."], "caution": "Some of these results are doubtful; see the notes after them.", "values": {"formation_energy_eV_per_atom": -0.697, "energy_above_hull_meV_per_atom": 110, "band_gap_eV": 1.34, "gap_is_direct": false, "least_direct_gap_eV": 1.46, "density_g_per_cm3": 4.37, "volume_Å3_per_atom": 43.69, "magnetic_order": "antiferromagnetic", "kind_of_order_is_decided_in_this_method": true, "net_moment_μB_per_formula_unit": 0.0, "formation_energy_with_spin_orbit_eV_per_atom": -0.686, "band_gap_with_spin_orbit_eV": 1.21, "dimensions_of_bonding": 1, "is_polar": false, "nearest_neighbours_Å": {"Fe–I": 2.54, "Ba–I": 3.43}, "neighbours": {"Ba": "6 I (2 at 3.43 and 4 at 3.52 Å) [BaI₆ octahedron, angles 70 to 110°]", "Fe": "4 I (1 at 2.54, 1 at 2.56 and 2 at 2.57 Å) [FeI₄ tetrahedron, angles 104 to 113°]", "I1": "1 Fe at 2.56 Å and 1 Ba at 3.43 Å", "I2": "1 Fe at 2.54 Å", "I3": "1 Fe at 2.57 Å and 1 Ba at 3.52 Å"}, "lowest_mixture_of_other_formulas": [{"formula": "FeI2", "space_group": "C2/m", "share_of_atoms": 0.545, "formation_energy_eV_per_atom": -0.431, "structure_is_from": "the Materials Project"}, {"formula": "BaI2", "space_group": "Pnma", "share_of_atoms": 0.273, "formation_energy_eV_per_atom": -2.096, "structure_is_from": "the Materials Project"}, {"formula": "I2", "share_of_atoms": 0.182}], "energy_above_that_mixture_meV_per_atom": 110}, "structure": {"cell": {"a": 14.527, "b": 8.212, "c": 8.381, "beta": 105.99}, "sites": [["Ba", "2a", 0, 0, 0], ["Fe", "4i", 0.1982, 0, 0.6818], ["I", "4i", 0.1771, 0, 0.3679], ["I", "4i", 0.3783, 0, 0.8098], ["I", "8j", 0.1154, 0.2469, 0.7701]], "relaxed_in": "r²SCAN+U+rVV10 (U = 2.5 eV on Fe)", "before_relaxation": {"source": "a calculated one from the Alexandria database", "space_group": "C2/m", "cell": {"a": 14.631, "b": 11.549, "c": 7.431, "beta": 100.25}, "sites": [["Ba", "2a", 0, 0, 0], ["Fe", "4i", 0.2038, 0, 0.6618], ["I", "4i", 0.2092, 0, 0.3167], ["I", "4i", 0.3685, 0, 0.8281], ["I", "8j", 0.118, 0.1825, 0.7459]]}}, "notes_on_the_results": {"notes": ["The crystal's relaxation moved far from the starting structure.", "Through its 6 I, Ba shares edges with 2 Fe, and corners with 2 Fe. Through its 4 I, Fe shares an edge with 1 Ba, and a corner with 1 Ba.", "The strongest bonds, judged by their lengths, form chains, and the shortest contact between those is I–I at 4.06 Å.", "Another structure of this formula, one from Alexandria in space group C2/m too, is level with the crystal, and has nearly the same volume.", "Occupations of the d shells' natural orbitals, out of 1 for each spin, with U = 2.5 eV on Fe: Fe, majority 1.00 × 5 and minority 0.36, 0.30, 0.28, 0.12, 0.10.", "Its band edges weren't searched for again with spin–orbit coupling, so its gap with that may be too wide."]}, "run_times": {"relaxation_and_ground_state": ["The learned potential PET-OMat, first guess at the structure, which DFT may not use (11 atoms): 8 s on 4 vCPUs (AMD EPYC).", "Our DFT code, r²SCAN+U+rVV10 single point, 7 runs (11 atoms): from 10 s (18 k-points, light settings) to 55 s (3×3×3 k-mesh, spin-polarised) on 4 vCPUs, summing to 2.4 min.", "Our DFT code, r²SCAN+U+rVV10 single point, 14 runs (spin-polarised, light settings): from 7 s (11 atoms, 30 k-points) to 29 s (22 atoms, 16 k-points) on 16 vCPUs, summing to 3.5 min.", "Our DFT code, r²SCAN+U+rVV10 relaxation, 4 runs (spin-polarised): from 8 s (11 atoms, 3×3×3 k-mesh, 2 steps) to 49 s (22 atoms, 48 k-points, 5 steps) on 16 vCPUs, summing to 1.8 min.", "Our DFT code, r²SCAN+U+rVV10 single point with band energies, 4 runs (22 atoms, spin-polarised): from 23 s (12 k-points, bands at 12 k-points) to 1.9 min (48 k-points, bands at 32 k-points) on 16 vCPUs, summing to 4.4 min.", "Our DFT code, r²SCAN+U+rVV10+SOC single point with band energies (22 atoms, 12 k-points, bands at 12 k-points): 82 s on 16 vCPUs (Intel Xeon).", "Together these used 3.1 vCPU-hours."]}}